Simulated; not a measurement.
{"formula": "Mn5Co6Si", "space_group": "Immm", "property": "relaxed structure and formation energy", "method": {"name": "r²SCAN", "program": "dft", "known_error": "On magnetic metals in our tests, it missed measured formation enthalpies by 0.08 eV per atom and volumes by 2% on average. Its competing phases and elements may have used one too. Put on one zero, their energies agreed within 0.13 meV per atom in nine of ten, but about one magnetic run in fifty ended in another state."}, "notes": ["A learned potential took the relaxation's first steps, and DFT finished it. No distortion of lower symmetry was looked for, except any that an order of spins or orbitals brings, so the crystal may be unstable against one.", "The hull is built from a list of measured and predicted phases of these elements, in the same method. Most of those were relaxed by a learned potential and then loosely by DFT, which in a few left the potential's cell as it was.", "In our tests the cohesive energies of 22 transition metals missed by 0.4 eV per atom on average, and a compound carries its elements' errors in proportion.", "The states at the Fermi level are averaged over about 0.1 eV.", "A label such as Mn1 counts that element's sites, in the structure's order.", "The formation energy is relative to antiferromagnetic δ-Mn (lower in r²SCAN than its usual form), ferromagnetic fcc Co (lower in r²SCAN than its usual form) and diamond Si.", "Our list of phases has no other structure of this formula, so none was compared.", "r²SCAN puts the magnetic metals Cr, Fe and Co too low in energy beside many of their compounds, so one that has been made can seem unstable, most of all where that element is among its competing phases. In our tests, the formation energies of CoSb, Co₂P, Zr₂Co, HfCo₂, FeGe, FeSi and Cr₃Si lay about 0.1 to 0.2 eV per atom above measured ones, but those of Pt's alloys with Cr or Fe (CrPt₃, FePt, FePt₃ and Fe₃Pt) lay about as far below.", "r²SCAN can give a metal moments that are too large, or that the real one lacks, and can choose the wrong order.", "r²SCAN's large moments on Mn made several metals' volumes over 5% too large in our tests."], "structure": {"cell": {"a": 3.99, "b": 5.658, "c": 11.981}, "sites": [["Mn", "2a", 0, 0, 0], ["Mn", "4i", 0, 0, 0.3336], ["Mn", "4j", 0.5, 0, 0.1663], ["Co", "4h", 0, 0.2451, 0.5], ["Co", "8l", 0, 0.2528, 0.1653], ["Si", "2d", 0.5, 0, 0.5]], "relaxed_in": "r²SCAN", "before_relaxation": {"source": "a calculated one from the Alexandria database", "space_group": "Immm", "cell": {"a": 4.011, "b": 5.692, "c": 12.054}, "sites": [["Mn", "2a", 0, 0, 0], ["Mn", "4i", 0, 0, 0.3331], ["Mn", "4j", 0.5, 0, 0.1662], ["Co", "4h", 0, 0.2455, 0.5], ["Co", "8l", 0, 0.2524, 0.1654], ["Si", "2d", 0.5, 0, 0.5]]}}, "values": {"formation_energy_eV_per_atom": -0.24, "energy_above_hull_meV_per_atom": 49, "cohesive_energy_eV_per_atom": 4.34, "band_gap_eV": 0.0, "states_at_fermi_level_per_eV_per_atom": 0.49, "unenhanced_sommerfeld_coefficient_mJ_per_K2_per_mol_of_atoms": 1.15, "density_g_per_cm3": 8.06, "volume_Å3_per_atom": 11.27, "magnetic_order": "ferromagnetic", "kind_of_order_is_decided_in_this_method": true, "net_moment_μB_per_formula_unit": 21.0, "dimensions_of_bonding": 3, "is_polar": false, "nearest_neighbours_Å": {"Co–Si": 2.42, "Mn–Co": 2.43}, "neighbours": {"Mn1": "8 Co (4 at 2.44 and 4 at 2.46 Å), 4 Mn at 2.82 Å and 2 Si at 2.83 Å", "Mn2": "8 Co (2 at 2.43, 4 at 2.44 and 2 at 2.47 Å), 2 Si at 2.82 Å and 4 Mn at 2.83 Å", "Mn3": "8 Co (6 at 2.45 and 2 at 2.46 Å) and 6 Mn (2 at 2.82 and 4 at 2.83 Å)", "Co1": "6 Mn (2 at 2.43 and 4 at 2.46 Å), 2 Si at 2.43 Å and 6 Co (1 at 2.77, 4 at 2.81 and 1 at 2.88 Å)", "Co2": "1 Si at 2.42 Å, 7 Mn (3 at 2.44, 3 at 2.45 and 1 at 2.47 Å) and 6 Co at 2.80 to 2.86 Å", "Si": "8 Co (4 at 2.42 and 4 at 2.43 Å) and 6 Mn (4 at 2.82 and 2 at 2.83 Å)"}, "shortest_distances_of_other_pairs_Å": {"Si–Si": 3.99}, "lowest_mixture_of_other_formulas": [{"formula": "MnCo2", "space_group": "Cmmm", "share_of_atoms": 0.333, "formation_energy_eV_per_atom": -0.151, "structure_is_from": "our own calculations"}, {"formula": "Mn2Co", "space_group": "I4/mmm", "share_of_atoms": 0.333, "formation_energy_eV_per_atom": -0.227, "structure_is_from": "our own calculations"}, {"formula": "Co2MnSi", "space_group": "Fm-3m", "share_of_atoms": 0.333, "formation_energy_eV_per_atom": -0.49, "structure_is_from": "the Materials Project"}], "energy_above_that_mixture_meV_per_atom": 49}, "notes_on_the_results": {"notes": ["The relaxed crystal is itself among the listed phases, one from Alexandria."]}, "run_times": {"relaxation_and_ground_state": ["The learned potential PET-OMat, first guess at the structure, which DFT may not use (12 atoms): 8 s on 4 vCPUs (AMD EPYC).", "r²SCAN single point, 9 runs (12 atoms, spin-polarised): from 18 s (320 k-points, light settings) to 32 s (64 k-points) on 4 vCPUs, summing to 3.4 min.", "r²SCAN single point, 14 runs (spin-polarised): from 7 s (12 atoms, 432 k-points, light settings) to 37 s (48 atoms, 108 k-points, light settings) on 16 vCPUs (AMD EPYC), summing to 4.3 min.", "r²SCAN relaxation, 6 runs (spin-polarised): from 14 s (12 atoms, 320 k-points, 6 steps) to 2.3 min (48 atoms, 80 k-points, 9 steps) on 16 vCPUs (AMD EPYC), summing to 4.3 min.", "r²SCAN single point, with its SCF unconverged, 5 runs (12 atoms, 320 k-points, spin-polarised, light settings): 4.2 to 6.2 min each on 4 vCPUs (AMD EPYC), summing to 28 min.", "r²SCAN single point, with its SCF unconverged, 7 runs (24 atoms, 160 k-points, spin-polarised, light settings): 3.4 to 5.3 min each on 16 vCPUs (AMD EPYC), summing to 28 min.", "r²SCAN single point, 7 runs (spin-polarised, light settings): from 63 s (24 atoms, 160 k-points) to 2.3 min (12 atoms, 320 k-points) on 16 vCPUs (AMD EPYC), summing to 12 min.", "r²SCAN single point, 3 runs (12 atoms, 320 k-points, spin-polarised, light settings): 76 s to 1.7 min each on 4 vCPUs (AMD EPYC), summing to 4.2 min.", "r²SCAN single point, 7 runs (24 atoms, 160 k-points, spin-polarised, light settings): 2.6 to 7.2 min each on 32 vCPUs (AMD EPYC), summing to 28 min.", "r²SCAN single point with band energies, 2 runs (12 atoms, 648 k-points, spin-polarised): 16 s (bands at 16 k-points) and 31 s (bands at 249 k-points) on 16 vCPUs (AMD EPYC).", "Together these used 31 vCPU-hours."]}}